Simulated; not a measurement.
{"formula": "ZrPd3", "space_group": "P6_3/mmc", "property": "relaxed structure and ground state", "method": {"name": "HSEsol", "program": "dft", "in_general": "The crystal is relaxed with density functional theory in a plane-wave PAW code, using HSEsol, a hybrid of PBEsol with a quarter of exact exchange at short range, with spin. DFT starts from a learned potential's guess (PET-MAD or PET-OMat) where that lies near the starting structure, and from the starting structure too where the guess goes far. A few collinear magnetic orders are tried wherever a moment survives, and the relaxation keeps the starting symmetry unless such an order lowers it. All this is at 0 K, for perfectly ordered crystals, without zero-point energy, spin–orbit coupling, a Hubbard U or long-range dispersion forces. Here r²SCAN relaxes each crystal first and searches its magnetic orders. HSEsol then relaxes it again on a coarser k-mesh, and its energy is corrected to the usual mesh by the change that r²SCAN shows between the two. In HSE06, where we tested it, that leaves an error of about 2 meV per atom in an insulator, and up to 20 in a metal. Where both functionals give a crystal no moments and a gap of over 0.15 eV, and r²SCAN shows that the coarser mesh displaces its structure, that is corrected in the same way.", "caveats": ["HSEsol keeps HSE06's screening length, which HSE06's authors chose partly by its agreement with 13 solids' measured band gaps."]}, "notes": ["HSEsol began from r²SCAN's result, and ran on a coarser k-mesh. Its energy is corrected to the usual mesh by the change that r²SCAN shows between the two, which in a metal leaves it uncertain by 5 to 20 meV per atom."], "structure": {"cell": {"a": 5.58, "c": 9.181}, "sites": [["Zr", "2a", 0, 0, 0], ["Zr", "2c", "1/3", "2/3", 0.25], ["Pd", "6g", 0.5, 0, 0], ["Pd", "6h", 0.8304, 0.6608, 0.25]], "relaxed_in": "HSEsol", "starting_structure": "a measured one from the Crystallography Open Database", "before_relaxation": {"space_group": "P6_3/mmc", "cell": {"a": 5.612, "c": 9.235}, "sites": [["Zr", "2a", 0, 0, 0], ["Zr", "2c", "1/3", "2/3", 0.25], ["Pd", "6g", 0.5, 0, 0], ["Pd", "6h", 0.833, 0.666, 0.25]]}}, "values": {"volume_Å3_per_atom": 15.47, "density_g_per_cm3": 11.01, "formation_energy_eV_per_atom": -0.995, "band_gap_eV": 0.0, "magnetic_order": "none"}, "measured": ["Measured at an unlisted temperature: a = 5.612 Å and c = 9.235 Å (Transactions of the Metallurgical Society of AIME 215, 976, 1959; COD 1523504). The relaxed volume is 1.7% smaller. In the measured cell, the relaxed fractional coordinates put every atom within 0.03 Å of its measured place."], "notes_on_the_results": {"notes": ["Relaxed ZrPd₃: space group P6_3/mmc, 16 atoms in the primitive cell, 15.47 Å³ per atom, 11.01 g/cm³", "Neighbours: Zr1 has 12 Pd (6 at 2.79 and 6 at 2.82 Å) [cuboctahedron]. Zr2 has 12 Pd (6 at 2.79 and 6 at 2.80 Å) [anticuboctahedron]. Pd1 has 4 Zr (2 at 2.79 and 2 at 2.80 Å) and 8 Pd (4 at 2.79 and 4 at 2.80 Å) [cuboctahedron]. Pd2 has 8 Pd (2 at 2.74, 4 at 2.80 and 2 at 2.84 Å) and 4 Zr (2 at 2.79 and 2 at 2.82 Å) [anticuboctahedron]. The shortest Zr–Zr distance is 3.96 Å.", "Formation energy: −0.995 eV per atom, from ω-Zr (space group P6/mmm; HSEsol puts this form 12 meV per atom lower than hcp Zr) and fcc Pd (space group Fm-3m, ferromagnetic in the lowest state that our search found in HSEsol, unlike the real metal).", "Magnetism: no moments. No lower state with moments came from a search in r²SCAN, or from a start with high spins in HSEsol.", "r²SCAN had relaxed the crystal to 16.00 Å³ per atom.", "Band gap (HSEsol): none, so it is a metal."]}, "run_times": {"this_calculation": ["r²SCAN single point, 7 runs (16 atoms): from 7 s (75 k-points) to 27 s (486 k-points) on 4 vCPUs (AMD EPYC), summing to 2.1 min.", "r²SCAN relaxation (16 atoms, 196 k-points, 5 steps): 11 s on 16 vCPUs (AMD EPYC).", "HSEsol single point (16 atoms, 75 k-points): 3.0 min on 16 vCPUs (Intel Xeon).", "HSEsol single point, 2 runs (16 atoms, 75 k-points, spin-polarised): 62 s to 3.4 min each on 32 vCPUs.", "HSEsol relaxation (16 atoms, 75 k-points, 5 steps): 4.0 min on 16 vCPUs (AMD EPYC).", "Together these used 4.4 vCPU-hours."]}}